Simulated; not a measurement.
{"formula": "CsNaNpI6", "space_group": "P-31c", "property": "electric field gradients and quadrupole couplings", "method": {"name": "r²SCAN+U (U = 1 eV on Np)", "program": "dft", "known_error": "In our tests on 74 crystals, none a known magnet or with a U, 83 quadrupole couplings lay typically 10% from the measured ones, but small ones can be far off, and in four salts with nearly degenerate d orbitals Fe's Mössbauer splittings were mostly 1.6 to 3 times too large."}, "notes": ["The gradients are for atoms at rest. Vzz is the tensor's principal value of largest size. A coupling is the size of eQVzz/h, for the isotope's tabulated quadrupole moment Q (Stone, IAEA, INDC(NDS)-0833, 2021).", "Spin–orbit coupling is left out, which can move the gradients at and beside Np and I. In our tests it moved some heavy elements' by next to nothing, and Bi's in Bi₂Se₃ by over half.", "The gradients are those of the magnetic state, whose order, uneven filling of the orbitals or slight distortion can give a site a gradient or an asymmetry that the structure's symmetry forbids. Where it makes a site's atoms differ, the largest is given. An NQR line leaves out the hyperfine field of that order, which would split it.", "The remaining notes are on the crystal's structure and ground state.", "The ground state's moments on neptunium are the spins alone, without the orbital moments that spin–orbit coupling brings. The real moments on neptunium, and their order, may be quite different, or they may vanish.", "With spin–orbit coupling a gap in r²SCAN+U is usually too narrow, so it needn't be nearer the real one than the gap without.", "r²SCAN+U can choose the wrong magnetic order, or give one to a crystal that really has none."], "caution": "The crystal's structure or ground state is in some doubt; see the notes after the results.", "structure": {"cell": {"a": 7.995, "c": 17.373}, "sites": [["Cs", "2b", 0, 0, 0], ["Na", "2c", "1/3", "2/3", 0.25], ["Np", "2d", "2/3", "1/3", 0.25], ["I", "12i", 0.0185, 0.3685, 0.6492]], "relaxed_in": "r²SCAN+U (U = 1 eV on Np)", "starting_structure": "a calculated one from the Alexandria database"}, "values": {"sites": {"Cs": {"Vzz_1e21_V_per_m2": -3.26, "asymmetry": 0.0, "isotope": "133Cs", "quadrupole_coupling_size_MHz": 0.27, "highest_NQR_line_MHz": 0.058}, "Na": {"Vzz_1e21_V_per_m2": 0.064, "asymmetry": 0.0, "isotope": "23Na", "quadrupole_coupling_size_MHz": 0.162, "highest_NQR_line_MHz": 0.081}, "Np": {"Vzz_1e21_V_per_m2": null}, "I": {"Vzz_1e21_V_per_m2": 18.3, "asymmetry": 0.42, "Vzz_axis": "towards a neighbouring Np", "isotope": "127I", "quadrupole_coupling_size_MHz": 304, "highest_NQR_line_MHz": 88.5}}}, "ground_state": {"method": "r²SCAN+U", "program": "dft", "energy_above_hull_meV_per_atom": 43, "magnetic_order": "antiferromagnetic", "kind_of_order_is_decided_in_this_method": false}, "notes_on_the_results": {"notes": ["In 10²¹ V/m², Vzz comes out as −1.87 (asymmetry 0.01) at Np. That isn't given as a value, since the f shell may be partly filled, and this calculation can't be relied on for which of its orbitals are filled.", "By Löwdin's projections, I's p orbital along the axis of Vzz holds 1.66 electrons, and the two across it 1.84 each on average. These counts move charge from anions to cations, so they compare only between sites with like neighbours, and to about 0.03 electron. In our tests an imbalance of under 0.2 electron followed the gradient poorly.", "The remaining notes are on the crystal's structure and ground state.", "The magnetic order is undecided, since the lowest states are too close to rank with confidence. The spins lie 8.0 Å or more apart and hardly couple, so they would be paramagnetic at all but the lowest temperatures.", "The electrons with a U may settle in several states, and this is the lowest that a search found in this cell.", "The ground state's band edges weren't searched for again with spin–orbit coupling, so its gap with that may be too wide."]}, "run_times": {"this_property": ["r²SCAN+U single point with electric field gradients (36 atoms, 24 k-points, spin-polarised): 3.6 min on 16 vCPUs (AMD EPYC).", "r²SCAN+U single point (36 atoms, 24 k-points, spin-polarised): 7.0 min on 16 vCPUs (Intel Xeon).", "Together these used 2.8 vCPU-hours."]}}